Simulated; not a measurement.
{"formula": "HgBi2", "space_group": "P-3m1", "property": "phonon-limited electrical resistivity", "method": {"name": "An attempt at harmonic phonons and their coupling to the electrons by linear response in PBEsol, with spin–orbit coupling, and then at the Boltzmann equation, whose result our own script scales to the converged plasma energy", "program": "dft"}, "notes": ["The second relaxation and the linear response have no dispersion forces.", "The second relaxation has no spin–orbit coupling.", "It's in PBEsol since we don't run r²SCAN's linear response with spin–orbit coupling."], "caution": "Some of these results are doubtful; see the notes after them.", "values": {"resistivity_300K_microohm_cm": null}, "structure": {"cell": {"a": 4.469, "c": 5.561}, "sites": [["Hg", "1a", 0, 0, 0], ["Bi", "2d", "1/3", "2/3", 0.3453]], "relaxed_in": "r²SCAN+rVV10", "starting_structure": "a calculated one, made by putting other elements into a structure from the Materials Project or the Crystallography Open Database and relaxing it with the learned potential PET-OMat"}, "ground_state": {"method": "r²SCAN+rVV10", "program": "dft", "energy_above_hull_meV_per_atom": 59, "magnetic_order": "none"}, "notes_on_the_results": {"notes": ["No value is given. Its phonons are all real on one set of meshes, but weren't settled on earlier ones, and no wider mesh has confirmed them. There were 3 runs, in which the phonons' mesh, the k-points and the Fermi surface's mesh stood for supercells of the following widths. At 13, 40 and 106 Å, a calculated phonon was imaginary, at 0.7i meV, and λ was 1.64. At 13, 53 and 106 Å, the softest phonons depended much on their interpolation, and λ was 1.96. At 16, 65 and 98 Å, λ was 1.65. No larger mesh was tried, by our limits on a calculation's memory and time.", "The run's numbers follow all the same. They may be far off.", "The DFT code relaxed the crystal again in PBEsol, where its volume is 3.9% smaller. Linear response gave its harmonic phonons and their coupling to the electrons, with spin–orbit coupling, on a mesh that stands for a supercell 16 Å wide. The electrons' smearing of 0.4 eV, with which the phonons were calculated, can hide a weak charge-density wave. For the sums over the Fermi surface, the phonons and their coupling were interpolated onto a much denser mesh.", "By the Boltzmann equation, phonons give a perfect crystal 85.1 μΩ cm at 300 K, as the inverse of its mean conductivity. It is 85.0 in the plane of a and b, and 85.4 along c.", "Carriers, in PBEsol: a plasma energy of 4.84 eV, 0.45 states per eV per atom at the Fermi level, and a root mean square speed of 0.79 × 10⁶ m/s. The plasma energy is a root mean square over directions. It is 4.78 in the plane of a and b, and 4.94 along c.", "Scattering: λ = 1.65, and λ_tr = 1.69 with each collision counted by how much it turns the current. Half of λ_tr comes from phonons under 2.1 meV. Phonons this soft may be real, or too soft. In our test, r²SCAN gave Cd such phonons, and two to three times its measured resistivity. The lifetime, by Drude's formula, is 2.46 fs.", "In μΩ cm, the resistivity is 1207 λ_tr over the square of the plasma energy in eV, times 1.00 for how fully 300 K excites the phonons, and times 0.98 for the rest: the current favours the states that scatter least, and the bands change within kT of the Fermi level. With only the temperature and the phonons' excitation changed, as in Ziman's formula, it rises by 0.335% per K at 300 K, and falls to 21.0 μΩ cm at 77 K, where that formula errs high. Half of the resistivity at 77 K comes from phonons under 2.0 meV.", "The mean free path, weighted by the current, is 2.32 nm. That is so short that a real crystal's resistivity would begin to saturate, below this value. A square wire 8 nm wide along a, the best of three directions at right angles, would have 107 μΩ cm, if its walls scatter every electron diffusely. Wires in other directions may differ: in our two tests on cubic metals, they gave up to 7% more in NiAl, and about twice as much in ReO₃.", "By Drude's formula, the resistivity is scaled from the plasma energy on the Fermi surface's mesh to the converged one. The mean free path isn't scaled, and its change with the mesh isn't given. With an eighth of the points on the mesh for the Fermi surface, the resistivity comes out 11% higher, and changes by up to 12% along single directions, and the wire's differs by 10%. That is usually mostly the coarser mesh's own error, and no error bar. The full mesh's density of states is within 3% of the converged one. These numbers are from the run at 16, 65 and 98 Å. At q = (0.5, 0, 0.5) in the reciprocal axes of the cell that is given, where a distortion would double the primitive cell, the phonons are merely interpolated, so an instability there could be missed. Correcting the interpolated phonons on a finer mesh of k-points moves λ by an estimated 20%, so it is rougher than usual.", "Its λ is over 1.3, and one so large is often overstated. In our test, three compounds with one got about two to three times the λ that measurements give. The resistivity rises with λ.", "The remaining notes are on the crystal's structure and ground state.", "Spin–orbit coupling takes the ground state's density of states at the Fermi level from 0.28 to 0.44 per eV per atom."], "on_the_method": {"known_error": "In our tests on 16 heavy metals it gave 0.6 to 1.3 times the measured resistivities, and typically 0.85 times. Those runs had passed the checks that this one failed."}}, "run_times": {"this_property": ["PBEsol single point (3 atoms, 100 k-points): 4 s on 4 vCPUs (AMD EPYC).", "PBEsol relaxation, 2 runs (3 atoms, 7 steps): 9 s (525 k-points) and 21 s (2,250 k-points) on 4 vCPUs (AMD EPYC).", "PBEsol+SOC DFPT electron–phonon coupling with its ground state, Boltzmann resistivity and Eliashberg equations, 3 runs (3 atoms): from 32 min (486 k-points, 18-point q-mesh, 9,216-point fine k- and q-mesh) to 56 min (2,304 k-points, 36-point q-mesh, 7,776-point fine k- and q-mesh) on 60 vCPUs (Intel Xeon), summing to 2.0 h.", "Together these used 122 vCPU-hours."]}}